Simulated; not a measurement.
{"property": "formation energy and charge levels of a defect in a 2D semiconductor or insulator", "host": "monolayer WS₂ (2H)", "formula": "WS2", "defect": "Ir on a site of S", "symbol": "Ir_S", "series": ["Atoms on a site of S, in monolayer WS₂, with what is put in changing", "Monolayers with Ir on the site of an anion, with the host changing"], "method": "Plane-wave PAW DFT in our DFT code, on a free-standing monolayer that repeats only in its plane, with no symmetry and no vibrations. r²SCAN+rVV10 made 59 rough relaxations in a cell of 48 sites at one k-point, from different sites, remade bonds, random moves and net spins, and from the lowest neutral shapes among 120 relaxations in a learned potential. The search had no starts from the learned potential PET-MAD. In 3,051 other cases its starts gave a neutral form over 0.1 eV (4% of a typical gap) below the other first starts' in 1.0%, and such a form of another defect in 2.4%. That test covered only neutral states. r²SCAN+rVV10 relaxed the lowest few at each charge in the main cell of 108 sites at Γ, and HSE06, which has no dispersion here, relaxed the lowest few of those, and each charge's shape at the next. r²SCAN+rVV10 also tried HSE06's lowest. rev-vdW-DF2 relaxed only r²SCAN+rVV10's lowest, or failing that HSE06's. Each of these three functionals has its own lattice, which is held. Forces were brought under 0.025 eV/Å. The charges from −2 to +2 were tried. The screened hybrid is a single point on HSE06's structure. It is r²SCAN with a share of exact exchange that follows the sheet's calculated screening, from 7% at short range to 100% at long range. Spin–orbit coupling is only in the values that name it, which are single points with any moment along the normal. Each listed charge's lowest state in the main cell was tested by our DFT code's search for lower electronic states. A charged cell is corrected to a lone defect by our own form of the dielectric-slab correction (after Komsa and others, Phys. Rev. X 4, 031044), with r²SCAN+rVV10's static polarisabilities and the far atoms' potentials.", "lab_check_and_known_error": "This kind missed its lab check for levels, sites and ionisation energies, and passed it for the type of doping. The levels were measured by tunnelling in Mo and W dichalcogenides on substrates, while these sheets are free, and are themselves uncertain by 0.1 to 0.35 eV. With spin–orbit shifts added, HSE06's one-electron levels missed 21 measured depths by 0.30 eV on average (14% of the gap, against a mark of 10%), mostly by being shallower, and ordered 87% of clearly different pairs rightly. Its charge transition levels missed 12 by 0.29 eV (15%), the screened hybrid's by 0.27 (14%), and both ordered only 55% rightly. HSE06 had the measured type of doping in 24 of 26 cases, and the site, shape or spin in 10 of 14, some of them measured on thicker crystals, and two hosts' ionisation energies missed by 3% on average. Before doubtful measurements were set aside those were 25 of 29, 10 of 15 and, for three hosts, 6%. No formation energy was checked against a measurement. In r²SCAN+rVV10, and mostly in Mo and W dichalcogenides, a cell about twice as large moved formation energies and levels by 0.02 eV on average (under 1% of the mean energy or gap), though a shallow carrier's can move by 0.2. In that functional VASP repeated 49 formation energies to 0.02 eV on average (0.7% of their mean size), and 99 levels to under 0.01 eV (0.3% of the gap). In 59 cases from across this kind, a search with three times the starts found an HSE06 state that was over 0.1 eV lower (4% of a typical gap) at 10 of 195 charges, by up to 0.85 eV, though at none in a Mo or W dichalcogenide.", "definitions": "A defect counts as named while its guests stay near their sites and no other atom leaves its own by most of a bond. Other defects of the same atoms, such as swaps, weren't searched in full. Charge transition levels are thermodynamic, between the lowest shapes and spins found at each charge, and include the weakly screened energy of charging a sheet in vacuum. Of the band gaps, only the screened hybrid's and G₀W₀'s have that energy too, so a level just beyond another method's edge (a negative depth) can be inside a free sheet's gap. The screened hybrid's depths can be a few tenths of an eV too large, as its gap is mostly wider than G₀W₀'s and lacks spin–orbit coupling. A substrate or a dielectric would narrow the gap, and make donors and acceptors shallower. A carrier spreads over the cell if its mean weight on the outer half of the atoms is over 60% of that on all. A charge that is only such a carrier isn't counted, and a method that doesn't hold a charge has no value for its levels. A defect that is positive at mid-gap acts as a donor, and one that is negative as an acceptor, while a neutral one may still be a deep trap. There two charges are given where a level lies within 0.1 eV, and a neutral defect's spread carrier counts as given up. The screening length is 2π times the in-plane polarisability. One-electron levels are Kohn–Sham eigenvalues above that method's valence band, aligned by the far atoms with no charge correction. They're among the ten bands on either side of the last filled one, less those that spread over the cell. Without spin or spin–orbit coupling each holds two electrons. HSE06's solid reservoirs have r²SCAN+rVV10's cells, which are scaled to its own minimum unless they hold layers, chains or molecules. In a limit that is rich in one of the host's elements, the monolayer sets the other's, and no further compound is considered. A method in which the monolayer is unstable against its elements has no such limits. Heights count from the bent sheet, and nearest atoms are in Å from the defect's middle, with z along the normal. Moments are Hirshfeld's. A small v is a vacancy.", "notes": ["HSE06 suits metals poorly, so its formation energies that rest on metallic Ir are less sure, though the levels don't rest on that. In HSE06, r²SCAN+rVV10 and rev-vdW-DF2 that metal has a cohesion of about 6.4, 7.6 and 7.7 eV an atom.", "At the charge +2, HSE06 didn't hold a further hole at the defect.", "At the charge -2, r²SCAN+rVV10 didn't hold a further electron at the defect.", "In HSE06 the charge +1 is stable over less than 0.15 eV, which is within the method's error."], "host_values": {"lattice_constants_Å": {"HSE06": [3.159], "r²SCAN+rVV10": [3.17], "rev-vdW-DF2": [3.173]}, "bonds_in_HSE06_Å": {"W–S": [2.4]}, "band_gap_eV": {"HSE06": 2.36, "screened hybrid": 2.93, "r²SCAN+rVV10": 1.97, "rev-vdW-DF2": 1.86, "r²SCAN+rVV10 with spin–orbit coupling": 1.71, "G₀W₀ from r²SCAN, on HSE06's structure": 2.7}, "valence_band_from_the_vacuum_eV": {"HSE06": -6.11, "screened hybrid": -6.43, "r²SCAN+rVV10": -5.95, "rev-vdW-DF2": -5.93, "r²SCAN+rVV10 with spin–orbit coupling": -5.72}, "static_screening_length_in_r²SCAN+rVV10_Å": 37.7, "formation_energy_eV_per_formula_unit": {"HSE06": -2.74, "r²SCAN+rVV10": -2.55, "rev-vdW-DF2": -2.49}}, "formation_energy_when_neutral_eV": {"from fcc Ir and α-S": {"HSE06": 4.79, "r²SCAN+rVV10": 5.14, "rev-vdW-DF2": 4.94}, "on the two limits": "They are lower bounds, since a guest's own compounds with the host's elements may form first, which can raise them by several eV.", "W-rich, with Ir from fcc Ir": {"HSE06": 3.42, "r²SCAN+rVV10": 3.86, "rev-vdW-DF2": 3.69}, "S-rich, with Ir from fcc Ir": {"HSE06": 4.79, "r²SCAN+rVV10": 5.14, "rev-vdW-DF2": 4.94}}, "charge_with_the_Fermi_level_at_mid_gap": {"HSE06": "0", "screened hybrid": "0", "r²SCAN+rVV10": "0", "rev-vdW-DF2": "0"}, "charges_stable_within_the_gap": {"HSE06": [1, 0, -1], "screened hybrid": [1, 0, -1]}, "charge_transition_levels": [{"transition": "(+1/0)", "from_the_vacuum_eV": {"HSE06": -6.09, "screened hybrid": -6.05, "r²SCAN+rVV10": -6.0, "rev-vdW-DF2": -6.06, "r²SCAN+rVV10 with spin–orbit coupling": -5.96}, "above_the_valence_band_eV": {"HSE06": 0.02, "screened hybrid": 0.38, "r²SCAN+rVV10": -0.05, "rev-vdW-DF2": -0.13, "r²SCAN+rVV10 with spin–orbit coupling": -0.23}, "below_the_conduction_band_eV": {"HSE06": 2.34, "screened hybrid": 2.54, "r²SCAN+rVV10": 2.02, "rev-vdW-DF2": 2.0, "r²SCAN+rVV10 with spin–orbit coupling": 1.94}}, {"transition": "(0/-1)", "from_the_vacuum_eV": {"HSE06": -4.62, "screened hybrid": -4.68, "r²SCAN+rVV10": -4.73, "rev-vdW-DF2": -4.88, "r²SCAN+rVV10 with spin–orbit coupling": -4.68}, "above_the_valence_band_eV": {"HSE06": 1.49, "screened hybrid": 1.75, "r²SCAN+rVV10": 1.22, "rev-vdW-DF2": 1.05, "r²SCAN+rVV10 with spin–orbit coupling": 1.04}, "below_the_conduction_band_eV": {"HSE06": 0.87, "screened hybrid": 1.17, "r²SCAN+rVV10": 0.75, "rev-vdW-DF2": 0.82, "r²SCAN+rVV10 with spin–orbit coupling": 0.67}}], "agreement_of_the_methods": "HSE06, r²SCAN+rVV10 and rev-vdW-DF2 agree on the sign of the formation energy from the elements, and span 0.35 eV, or 7% of the largest. HSE06, screened hybrid, r²SCAN+rVV10 and rev-vdW-DF2 agree on its charge at mid-gap. From the vacuum, the 4 functionals' (+1/0) levels span 0.09 eV, or 4% of HSE06's gap. From the vacuum, the 4 functionals' (0/-1) levels span 0.26 eV, or 11% of HSE06's gap.", "states": [{"charge": 1, "method": "HSE06", "net_spin_μB": 2, "structure": "One Ir lies 0.27 Å outwards from a site of S, with 3 W at 2.59 (×2) and 2.62 Å.", "largest_moments_μB": ["Ir 1.43", "W 0.09", "W 0.09", "W 0.06", "W 0.05"], "Bader_charges_e": ["Ir -0.19"], "one_electron_levels_in_the_gap_eV": {"HSE06": ["1.89 (×2): up, empty, 55% on W, 28% on S, 17% on Ir", "0.76: down, empty, 55% on Ir, 25% on W, 20% on S", "0.84: down, empty, 62% on Ir, 21% on W, 16% on S", "2.00: down, empty, 55% on W, 27% on S, 18% on Ir", "2.03: down, empty, 55% on W, 27% on S, 18% on Ir"], "r²SCAN+rVV10 with spin–orbit coupling": ["0.10: empty", "0.15: empty", "1.30: empty", "1.38 (×2): empty", "1.46: empty"]}, "charge_correction_eV": 0.84, "nearest_atoms": ["Ir 0.00 0.00 1.80", "W -1.60 0.93 -0.06", "W 1.54 0.92 -0.07", "W -0.02 -1.79 -0.07", "S 1.55 -2.67 1.52", "S 3.10 0.00 1.52", "S -1.58 2.72 1.53", "S -3.15 0.01 1.53", "S 1.52 2.73 1.52", "S -1.60 -2.68 1.52", "S -0.03 0.02 -1.63"]}, {"charge": 0, "method": "HSE06", "net_spin_μB": 1, "structure": "One Ir lies 0.26 Å outwards and 0.06 Å sideways from a site of S, with 3 W at 2.54 and 2.62 (×2) Å.", "largest_moments_μB": ["Ir 0.85"], "Bader_charges_e": ["Ir -0.36"], "one_electron_levels_in_the_gap_eV": {"HSE06": ["2.26 (×2): up, empty, 64% on W, 25% on S, 11% on Ir", "0.11: down, filled, 41% on W, 33% on Ir, 26% on S", "1.61: down, empty, 62% on Ir, 21% on W, 18% on S"], "r²SCAN+rVV10 with spin–orbit coupling": ["0.00: filled", "0.09: filled", "0.20: filled", "0.62: empty", "1.61 (×2): empty", "1.64: empty"]}, "nearest_atoms": ["Ir 0.00 0.00 1.79", "W 0.00 -1.74 -0.06", "W -1.60 0.96 -0.04", "W 1.60 0.96 -0.04", "S 1.58 -2.63 1.52", "S -1.58 -2.62 1.52", "S 1.57 2.75 1.54", "S -1.57 2.75 1.54", "S 3.14 0.06 1.53", "S -3.15 0.06 1.53", "S 0.00 0.07 -1.59"]}, {"charge": -1, "method": "HSE06", "net_spin_μB": 0, "structure": "One Ir lies 0.19 Å outwards from a site of S, with 3 W at 2.54 Å.", "Bader_charges_e": ["Ir -0.56"], "one_electron_levels_in_the_gap_eV": {"HSE06": ["0.61: filled, 49% on Ir, 28% on W, 23% on S", "0.67 (×2): filled, 52% on Ir, 30% on W, 18% on S"], "r²SCAN+rVV10 with spin–orbit coupling": ["0.43 (×2): filled", "0.47 (×2): filled", "0.80 (×2): filled"]}, "charge_correction_eV": 0.76, "nearest_atoms": ["Ir 0.00 0.00 1.74", "W 1.59 0.92 -0.02", "W 0.00 -1.84 -0.02", "W -1.59 0.92 -0.02", "S 0.00 0.00 -1.55", "S -1.57 2.72 1.54", "S 1.57 -2.71 1.54", "S 3.14 0.00 1.54", "S 1.57 2.72 1.54", "S -3.13 0.00 1.54", "S -1.57 -2.72 1.54"]}], "run_times": ["r²SCAN+rVV10 single point in our DFT code (48 atoms): 13 s on 4 vCPUs (AMD EPYC).", "r²SCAN+rVV10 rough relaxations of the search, up to eight in turn, in our DFT code, 13 runs (48 atoms): 180 to 2,169 s each on 4 vCPUs (AMD EPYC 9755).", "relaxations with a learned potential, and not DFT (48 atoms): 2 s on one shared H100.", "r²SCAN+rVV10 single point in our DFT code, 5 runs (108 atoms): 25 to 222 s each on 16 vCPUs (AMD EPYC, AMD EPYC 9755, Intel Xeon 6975P-C).", "r²SCAN+rVV10 relaxation in our DFT code, 6 runs (108 atoms): 100 to 398 s each on 16 vCPUs (AMD EPYC 9755, Intel Xeon 6975P-C).", "HSE06 single point in our DFT code (108 atoms): 15 s on one H200.", "HSE06 relaxation in our DFT code, 4 runs (108 atoms): 12 to 64 s each on one H100.", "HSE06 search for a lower electronic state in our DFT code, 3 runs (108 atoms): 36 to 53 s each on one H100.", "r²SCAN+rVV10 search for a lower electronic state in our DFT code, 3 runs (108 atoms): 414 to 649 s each on 16 vCPUs (AMD EPYC 9755).", "screened hybrid single point in our DFT code (108 atoms): 26 s on one H100.", "screened hybrid single point with a search for a lower electronic state in our DFT code, 3 runs (108 atoms): 46 to 177 s each on one H100.", "rev-vdW-DF2 single point in our DFT code (108 atoms): 19 s on 16 vCPUs (AMD EPYC).", "rev-vdW-DF2 relaxation with a search for a lower electronic state in our DFT code, 3 runs (108 atoms): 100 to 267 s each on 16 vCPUs (AMD EPYC 9755).", "r²SCAN+rVV10 spin–orbit single point in our DFT code (108 atoms): 12 s on one H200.", "r²SCAN+rVV10 spin–orbit single point with a search for a lower electronic state in our DFT code, 3 runs (108 atoms): 33 to 43 s each on one H100."]}